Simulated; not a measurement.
{"formula": "Sc5NiZn4", "space_group": "P4/mmm", "property": "surface energy and work function", "of": {"face": "(1 0 0)", "terminations": ["5 Sc, with NiZn4 at 1.64 Å beneath it as cut", "NiZn4, with 5 Sc at 1.64 Å beneath it as cut"]}, "method": {"name": "r²SCAN on a slab", "program": "dft", "known_error": "In our r²SCAN tests, work functions were 0.2 eV too low on average and up to 0.7 (37 faces of 16 crystals), and five elements' mean surface energies within 21% of measurement; compounds' are untested."}, "notes": ["The slab has no spin, so any moment that Ni would take up at the face is left out.", "The surface stress is rough: in our test on one face of a metal, it went from 0.8 to 1.9 N/m with the mesh and the thickness.", "The cut breaks 29.4 Sc–Zn (2.87 to 2.88 Å), 9.2 Sc–Sc (3.28 Å), 7.4 Sc–Ni (2.77 Å) and 7.4 Zn–Zn (3.28 Å) bonds per nm², for the two new faces together.", "The slab's two sides differ, so its energy and stress are their means, and any pair of numbers is in the order of the terminations.", "The slab is bare and stoichiometric. A learned potential (PET-OMat) chose its cut and starting positions, from which r²SCAN relaxed it, with its middle held. A reconstruction may have been missed, and no other thickness was tried."], "values": {"mean_surface_energy_J_per_m2": 1.68, "work_function_eV": [3.29, 4.27], "mean_tensile_surface_stress_averaged_over_directions_N_per_m": 1.2, "outer_atoms_move_out_from_slab_middle_A": [{"Sc": -0.09}, {"Ni": -0.42, "Zn": 0.03}]}, "structure": {"cell": {"a": 3.283, "c": 16.571}, "sites": [["Sc", "1a", 0, 0, 0], ["Sc", "2g", 0, 0, 0.2043], ["Sc", "2g", 0, 0, 0.4092], ["Ni", "1d", 0.5, 0.5, 0.5], ["Zn", "2h", 0.5, 0.5, 0.1022], ["Zn", "2h", 0.5, 0.5, 0.306]], "relaxed_in": "r²SCAN", "starting_structure": "a calculated one from the Alexandria database", "slab": {"atoms": 40, "thickness_A": 13.1, "surface_cell": {"a": 3.28, "b": 16.57, "gamma": 90.0}}}, "ground_state": {"method": "r²SCAN", "program": "dft", "energy_above_hull_meV_per_atom": 3, "magnetic_order": "none"}, "run_times": {"this_property": ["The learned potential PET-OMat, first guess at the structure, which DFT may not use (10 atoms): 11 s on 4 vCPUs (Intel Xeon).", "The learned potential PET-OMat, screening and relaxations of candidate slabs, 3 runs (at most 112 atoms): from 36 s (1 face) to 2.7 min (15 faces) on 16 vCPUs, summing to 4.0 min.", "r²SCAN relaxation in a fixed cell, 3 runs (cell with vacuum): from 7 s (10 atoms, 121 k-points, 4 steps) to 2.8 min (50 atoms, 22 k-points, 5 steps) on 16 vCPUs, summing to 3.7 min.", "r²SCAN single point, 5 runs: from 8 s (10 atoms, 1,156 k-points) to 1.7 min (40 atoms, 68 k-points, cell with vacuum) on 16 vCPUs, summing to 4.2 min.", "r²SCAN single point (10 atoms, 289 k-points, cell with vacuum): 97 s on 4 vCPUs (Intel Xeon).", "Together these used 3.3 vCPU-hours.", "These runs were for 3 cuts of its faces together."]}}